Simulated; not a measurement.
{"formula": "Y2Ti2Ge2N", "space_group": "I4/mmm", "property": "surface energy and work function", "of": {"face": "(1 0 3)", "terminations": ["Y (out of Y2Ti), with TiN at 1.60 Å beneath it as cut", "Ge, with YTi (out of Y2Ti) at 1.21 Å and Ge at 2.43 Å beneath it as cut"]}, "method": {"name": "r²SCAN on a slab", "program": "dft"}, "notes": ["The cut isn't flat, but goes round some atoms.", "The slab's two sides differ, so its energy and stress are their means, and any pair of numbers is in the order of the terminations.", "The slab is bare and stoichiometric. A learned potential (PET-OMat) chose its cut and starting positions, from which r²SCAN relaxed it, with its middle held.", "The remaining notes are on the crystal's structure and ground state.", "r²SCAN can give a metal moments that are too large, or that the real one lacks, and can choose the wrong order."], "caution": "Some of these results are doubtful; see the notes after them.", "values": {"mean_surface_energy_J_per_m2": null, "work_function_eV": null}, "structure": {"cell": {"a": 4.123, "c": 15.04}, "sites": [["Y", "4e", 0, 0, 0.1679], ["Ti", "4c", 0, 0.5, 0], ["Ge", "4e", 0, 0, 0.3726], ["N", "2a", 0, 0, 0]], "relaxed_in": "r²SCAN", "starting_structure": "a calculated one from the Alexandria database", "slab": {"atoms": 28, "thickness_A": 12.7, "surface_cell": {"a": 4.12, "b": 9.95, "gamma": 102.0}}}, "ground_state": {"method": "r²SCAN", "program": "dft", "energy_above_hull_meV_per_atom": 4, "magnetic_order": "ferromagnetic", "kind_of_order_is_decided_in_this_method": false}, "notes_on_the_results": {"notes": ["Those differ slightly, which adds to the error of any difference between the runs, and can by itself fail a check.", "The slab, or the cell that it's set against, may not have kept the crystal's state of spins and orbitals. So its figures are unreliable, and none is given as a value.", "The cut breaks 17.4 Y–Ge (2.98 to 3.08 Å), 5.0 Ti–Ge (2.81 Å), 5.0 Ti–Ti (2.92 Å), 5.0 Y–Ti (3.26 Å) and 2.5 Ti–N (2.06 Å) bonds per nm², for the two new faces together.", "The remaining notes are on the crystal's structure and ground state.", "The magnetic order is undecided, since the lowest states are too close to rank with confidence."], "on_the_method": {"known_error": "None applies, since it gives no value."}}, "run_times": {"this_property": ["The learned potential PET-OMat, first guess at the structure, which DFT may not use (7 atoms): 7 s on 4 vCPUs (AMD EPYC).", "The learned potential PET-OMat, screening and relaxations of candidate slabs, 3 runs (at most 96 atoms): from 25 s (1 face) to 2.6 min (12 faces) on 16 vCPUs, summing to 3.6 min.", "r²SCAN relaxation in a fixed cell, 10 runs (spin-polarised, cell with vacuum): from 33 s (14 atoms, 81 k-points, 6 steps) to 16 min (42 atoms, 25 k-points, 6 steps) on 16 vCPUs, summing to 53 min.", "r²SCAN single point, 13 runs (spin-polarised): from 36 s (14 atoms, 196 k-points, cell with vacuum) to 23 min (28 atoms, 84 k-points, cell with vacuum) on 16 vCPUs (Intel Xeon), summing to 92 min.", "r²SCAN relaxation in a fixed cell (28 atoms, 36 k-points, spin-polarised, cell with vacuum, 6 steps): 50 min on 16 vCPUs (Intel Xeon).", "Together these used 53 vCPU-hours.", "These runs were for 7 cuts of its faces together."]}}